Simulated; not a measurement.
{"formula": "KFeZrS3", "space_group": "Cmcm", "property": "electric field gradients and quadrupole couplings", "method": {"name": "r²SCAN", "program": "dft", "known_error": "In our tests on 74 crystals, none a known magnet or with a U, 83 quadrupole couplings lay typically 10% from the measured ones, but small ones can be far off, and in four salts with nearly degenerate d orbitals Fe's Mössbauer splittings were mostly 1.6 to 3 times too large."}, "notes": ["The gradients are for atoms at rest. Vzz is the tensor's principal value of largest size. A coupling is the size of eQVzz/h, for the isotope's tabulated quadrupole moment Q (Stone, IAEA, INDC(NDS)-0833, 2021). A site's number counts its element's sites in the structure's order.", "The gradients are those of the magnetic state, whose order, uneven filling of the orbitals or slight distortion can give a site a gradient or an asymmetry that the structure's symmetry forbids. Where it makes a site's atoms differ, the largest is given. An NQR line leaves out the hyperfine field of that order, which would split it.", "The remaining notes are on the crystal's structure and ground state.", "Without a U, r²SCAN can turn an insulating sulfide or selenide with moments into a metal, as r²SCAN did GaV₄S₈ in our tests, though most such metals had no gap in HSE06 either.", "r²SCAN can give a metal moments that are too large, or that the real one lacks, and can choose the wrong order."], "caution": "Some of these results are doubtful; see the notes after them.", "structure": {"cell": {"a": 3.75, "b": 14.321, "c": 9.773}, "sites": [["K", "4c", 0, 0.2554, 0.25], ["Fe", "4c", 0, 0.5297, 0.25], ["Zr", "4a", 0, 0, 0], ["S", "4c", 0, 0.9319, 0.25], ["S", "8f", 0, 0.3799, 0.5574]], "relaxed_in": "r²SCAN", "starting_structure": "a calculated one from the Alexandria database"}, "values": {"sites": {"K": {"Vzz_1e21_V_per_m2": -0.99, "asymmetry": 0.7, "Vzz_axis": "along b", "isotope": "39K", "quadrupole_coupling_size_MHz": 1.45, "highest_NQR_line_MHz": 0.78}, "Fe": {"Vzz_1e21_V_per_m2": 3.71, "asymmetry": 0.21}, "Zr": {"Vzz_1e21_V_per_m2": -2.17, "asymmetry": 0.7, "isotope": "91Zr", "quadrupole_coupling_size_MHz": 9.24, "highest_NQR_line_MHz": 2.57}, "S1": {"Vzz_1e21_V_per_m2": -1.42, "asymmetry": 0.43, "isotope": "33S", "quadrupole_coupling_size_MHz": 2.38, "highest_NQR_line_MHz": 1.23}, "S2": {"Vzz_1e21_V_per_m2": 1.39, "asymmetry": 0.22, "isotope": "33S", "quadrupole_coupling_size_MHz": 2.33, "highest_NQR_line_MHz": 1.17}}}, "ground_state": {"method": "r²SCAN", "program": "dft", "energy_above_hull_meV_per_atom": 0, "magnetic_order": "ferromagnetic", "kind_of_order_is_decided_in_this_method": false}, "notes_on_the_results": {"notes": ["At Fe, Zr, S1 and S2, a coarser mesh of k-points may change the gradient by up to a quarter, or by 0.04 × 10²¹ V/m² where it is small.", "The remaining notes are on the crystal's structure and ground state.", "The magnetic order is undecided, since the lowest states are too close to rank with confidence."]}, "run_times": {"this_property": ["r²SCAN single point with electric field gradients, 2 runs (12 atoms, spin-polarised): 57 s (432 k-points) and 84 s (864 k-points) on 16 vCPUs (Intel Xeon)."]}}